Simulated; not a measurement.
{"material": "amorphous Si₄₂N₃₅H₂₃ at 2.465 g/cm³", "nominal_atomic_percent": {"H": 23.0, "N": 35.0, "Si": 42.0}, "how_its_cells_were_made": "Learned potentials (NEPs) cooled 6 melts of about 117 atoms (starting temperature 3400 to 4000 K) at 7.3 to 130 K/ps, at the stated density. Of several coolings of each, the amorphous one of lowest energy was annealed by the learned potential PET-MAD. The amorphous ones were 4 from NEP89 and 2 from the NEP fitted to PBEsol. VASP, in r²SCAN+rVV10 without spin, then relaxed each glass's atoms at 0 K. Springs hindered gas molecules from forming while it was hot. The density is an input. So fast a quench leaves far more dangling bonds than a real film has, and the composition may really crystallise or unmix.", "cell": "Number 6 of 6. One cell's values scatter about the glass's.", "atoms_in_the_cell": {"H": 27, "N": 41, "Si": 49}, "structure": {"method": "A learned potential's quench, last relaxed in r²SCAN+rVV10 by our DFT code.", "cubic_cell_side_angstrom": 11.003, "positions_angstrom": {"H": [[0.31, 1.6, 7.3], [7.76, 7.29, 9.65], [5.05, 8.76, 8.82], [5.71, 5.51, 1.95], [4.84, 8.32, 6.59], [3.17, 8.58, 7.14], [0.47, 8.81, 2.7], [8.45, 2.12, 8.38], [6.07, 6.61, 8.24], [0.91, 7.71, 0.41], [4.04, 5.33, 9.75], [2.06, 6.43, 1.19], [4.28, 3.83, 9.15], [7.43, 10.47, 3.68], [7.09, 4.95, 9.76], [9.1, 3.35, 6.57], [5.06, 1.79, 9.35], [9.68, 5.39, 8.15], [2.93, 8.81, 9.8], [0.34, 4.67, 4.8], [2.05, 4.19, 10.87], [6.54, 4.45, 7.52], [10.67, 3.87, 6.8], [9.55, 10.3, 1.41], [5.72, 2.49, 7.19], [9.74, 10.12, 4.19], [1.74, 10.07, 10.94]], "N": [[4.8, 10.55, 10.72], [10.67, 5.38, 0.08], [9.18, 2.96, 0.16], [9.05, 9.79, 9.88], [8.57, 0.43, 6.0], [0.16, 3.23, 9.29], [6.55, 3.2, 1.14], [10.48, 7.56, 9.27], [4.02, 4.77, 8.9], [0.66, 10.92, 5.77], [9.06, 1.42, 8.81], [7.68, 7.55, 3.2], [10.64, 1.64, 4.33], [2.67, 0.83, 9.27], [8.42, 1.58, 2.42], [7.12, 9.41, 1.1], [6.45, 1.71, 4.57], [9.34, 7.77, 0.85], [10.33, 6.49, 3.14], [4.41, 3.6, 5.62], [8.29, 3.28, 5.96], [3.86, 2.13, 0.51], [5.83, 0.76, 2.03], [0.59, 10.12, 8.51], [6.8, 4.28, 3.87], [1.88, 7.16, 4.32], [0.13, 6.86, 6.56], [6.36, 1.7, 7.26], [7.09, 10.39, 8.14], [10.27, 3.79, 2.55], [7.32, 0.79, 10.8], [8.29, 5.33, 1.6], [7.52, 6.09, 5.8], [4.52, 3.09, 2.99], [0.01, 0.8, 10.65], [7.15, 8.92, 5.72], [2.89, 5.96, 6.59], [2.25, 8.64, 6.71], [1.27, 5.58, 8.8], [9.52, 9.07, 7.09], [2.16, 3.43, 7.28]], "Si": [[4.08, 1.07, 10.2], [2.61, 4.96, 7.93], [10.65, 7.13, 10.93], [3.31, 0.57, 7.62], [7.93, 7.58, 4.97], [4.18, 5.41, 5.56], [10.17, 9.15, 8.72], [8.9, 6.84, 2.22], [10.07, 0.22, 5.14], [6.21, 10.79, 0.67], [6.38, 8.25, 2.22], [8.07, 0.13, 9.38], [7.85, 2.1, 0.83], [4.37, 8.93, 10.14], [3.2, 9.5, 1.95], [9.63, 4.38, 1.05], [0.84, 4.56, 10.11], [5.47, 9.4, 5.76], [2.35, 2.38, 1.39], [3.37, 5.88, 1.6], [5.14, 2.31, 1.63], [5.63, 0.13, 7.44], [6.62, 6.36, 9.84], [4.65, 8.95, 3.64], [8.06, 9.93, 6.77], [1.54, 10.16, 7.03], [10.09, 8.01, 5.75], [1.27, 10.94, 9.84], [1.35, 1.2, 4.71], [10.23, 4.91, 3.87], [7.08, 0.82, 3.24], [8.79, 9.36, 0.56], [6.19, 5.7, 6.82], [10.83, 6.32, 8.15], [10.1, 2.1, 9.98], [0.54, 3.01, 7.63], [8.12, 4.65, 4.93], [1.78, 7.14, 6.04], [0.37, 7.77, 3.75], [7.49, 1.77, 5.96], [0.5, 1.1, 1.28], [3.05, 2.51, 6.12], [5.08, 7.14, 0.49], [5.53, 3.15, 4.33], [10.06, 2.08, 2.76], [6.83, 4.59, 2.16], [3.52, 6.86, 3.71], [2.92, 3.94, 2.96], [2.14, 0.32, 2.71]]}}, "density": {"method": "It's an input.", "g_per_cm3": 2.46}, "pressure": {"method": "The static pressure at that density, in r²SCAN+rVV10 by our DFT code.", "known_error": "It was within 1.5 GPa of VASP's in 19 films. It depends on the quench, and isn't a prediction of a deposited film's stress.", "gpa": 2.3}, "thermal_conductivity": {"method": "Calculated by the harmonic theory of Allen and Feldman, in r²SCAN+rVV10 without spin, by our plane-wave PAW DFT code. That relaxed the cell's atoms again at its volume, to 0.003 eV/Å, and found its force constants by perturbation theory, at 500 eV and the k-point (¼, ¼, ¼). They were interpolated to 4×4×4 wavevectors, with the long-ranged forces of the Born charges. A mode's diffusivity sums its couplings to the others by the heat flux, and we gave that sum's delta function a Gaussian's standard deviation of 1.6 meV, which is four spacings of the lower half of the modes. The modes have Bose–Einstein statistics, and the structure is frozen at every temperature. Anharmonicity, the long free paths of sound waves, any electrons' heat and a film's interfaces are left out.", "known_error": "It failed its check, and can read far too low. For 17 films of silicon nitride, silicon and carbon at room temperature, it gave a median 0.7 of the measured value, and 0.4 to 1.0 for eight in ten. It told them apart no better than one constant does. Hydrogenated silicon came out at a third of the measured value, and a bulk diamond-like carbon at under a tenth. Three carbon films read 0.8 to 1.5 at room temperature, and 0.4 to 0.9 at 100 K.", "cautions": ["Some of these results are doubtful; see the notes after them."], "at_300_k_w_per_m_k": 0.856, "along_x_y_and_z_at_300_k_w_per_m_k": [0.829, 0.871, 0.87], "by_temperature_w_per_m_k": {"100 K": 0.374, "150 K": 0.558, "200 K": 0.69, "250 K": 0.786, "300 K": 0.856, "400 K": 0.951, "500 K": 1.01, "600 K": 1.04}, "notes_on_the_results": {"cautions": ["In this cell, halving or doubling the Gaussian changes the value at 100 K by 12%."]}}, "dielectric_response": {"method": "Perturbation theory in r²SCAN+rVV10 by our DFT code, on a shifted 2×2×2 mesh, with the ions' part from the harmonic modes at Γ. One soft mode can dominate that part in a cell.", "known_error": "These weren't checked against measurements, and defect levels in a quenched cell's gap can inflate them. In 16 cells the electronic constant was a median 7% above that of a method in VASP, and the static one 11%.", "electronic_dielectric_constant": 5.98, "static_dielectric_constant": 9.55, "mean_born_charges_e": {"H": -0.35, "N": -2.6, "Si": 2.36}}, "run_times": ["r²SCAN+rVV10 relaxation, perturbation theory with a field and Allen–Feldman sums in our DFT code (117 atoms): 751 s on 16 vCPUs (AMD EPYC)."]}